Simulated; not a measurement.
{"formula": "Nb6Cr5Mn", "space_group": "Immm", "property": "plasma frequency and Fermi velocity", "method": {"name": "r²SCAN", "program": "The DFT code and BoltzTraP2 26.3.1", "known_error": "In our tests on 28 metals, its plasma frequencies missed the measured ones by 13% in the median and were mostly too high, most of all in the magnets Fe and FeSn, at 1.7 and 2.6 times the measured."}, "notes": ["The sums over the Fermi surface are at 300 K, without spin–orbit coupling. The plasma frequency is Drude's, unscreened. All electrons are taken to have one mean free path λ, which isn't calculated. Correlations that make electrons heavier are left out.", "These are the figures of the magnetic order that is given, and can change much with that order.", "The remaining notes are on the crystal's structure and ground state.", "r²SCAN puts the magnetic metals Cr, Fe and Co too low in energy beside many of their compounds, so one that has been made can seem unstable, most of all where that element is among its competing phases.", "r²SCAN can give a metal moments that are too large, or that the real one lacks, and can choose the wrong order."], "caution": "Some of these results are doubtful; see the notes after them.", "values": {"plasma_frequency_eV": 5.9, "rms_fermi_velocity_1e5_m_per_s": 4.97, "resistivity_times_mean_free_path_1e-16_ohm_m2": 7.74, "lowest_plasma_frequency_eV": 5.57, "highest_plasma_frequency_eV": 6.37, "resistivity_times_mean_free_path_along_best_axis_1e-16_ohm_m2": 6.62, "resistivity_times_mean_free_path_along_worst_axis_1e-16_ohm_m2": 8.8, "spin_polarisation_of_current_percent": -20}, "structure": {"cell": {"a": 4.378, "b": 6.194, "c": 13.115}, "sites": [["Nb", "4g", 0, 0.2517, 0], ["Nb", "8l", 0, 0.2491, 0.3342], ["Cr", "2b", 0, 0.5, 0.5], ["Cr", "4i", 0, 0, 0.1664], ["Cr", "4j", 0.5, 0, 0.3329], ["Mn", "2c", 0.5, 0.5, 0]], "relaxed_in": "r²SCAN", "starting_structure": "a guess, made by putting other elements into a known structure and scaling its cell"}, "ground_state": {"method": "r²SCAN", "program": "dft", "energy_above_hull_meV_per_atom": 147, "magnetic_order": "ferromagnetic"}, "notes_on_the_results": {"notes": ["The plasma frequency is 6.37 eV along b, 5.72 along c and 5.57 along a, with a root mean square of 5.90.", "The resistivity times λ is 6.62 × 10⁻¹⁶ Ω m² along b, 8.12 along c and 8.80 along a, with a harmonic mean of 7.74.", "The mean plasma frequency is 3.73 eV for the majority spin and 4.57 eV for the minority spin, which add in squares. In these sums the two spins have 0.15 and 0.65 states per eV and atom, with root-mean-square velocities of 7.25 and 4.28 × 10⁵ m/s. With one relaxation time, the current's spin polarisation is 20%, in favour of the minority spin.", "A check of the slopes at some points suggests that the interpolation makes the plasma frequency about 4% too low."]}, "run_times": {"this_property": ["r²SCAN single point with band energies, 39 runs (12 atoms, 480 k-points, spin-polarised): from 23 s (bands at 77 k-points) to 94 s (bands at 539 k-points) on 16 vCPUs, summing to 29 min.", "BoltzTraP2, band interpolation and Boltzmann transport, 4 runs (12 atoms, 24 bands): from 12 s (77 irreducible k-points) to 20 s (1,331 irreducible k-points) on 4 vCPUs (AMD EPYC), summing to 56 s.", "BoltzTraP2, band interpolation and Boltzmann transport, 2 runs (12 atoms, 24 bands): 79 s (4,063 irreducible k-points) and 9.1 min (10,774 irreducible k-points) on 32 vCPUs (AMD EPYC).", "Together these used 13 vCPU-hours."]}}